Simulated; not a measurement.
{"formula": "CaPu3Br8", "space_group": "R-3m", "property": "magnetic ground state among collinear orders", "method": {"name": "r²SCAN+rVV10", "program": "dft", "known_error": "On compounds of Ce, Yb and the actinides in our tests, it told rightly whether a magnet has a net moment or is an antiferromagnet in 29 of 41, and gave moments to 30 of 43 that have no magnetic order."}, "notes": ["The moments are spins alone, and a site's is that within a sphere whose radius is about 0.4 of its atom's shortest bond.", "The values with spin–orbit coupling rest on a further run, with no atom moved and the spins started along c. All the others leave it out. A small change in an actinide's spin doesn't show that the coupling matters little.", "The polarisation is averaged over about 0.1 eV.", "A partly filled 5f shell has several states in r²SCAN, and a calculation can end in one that is up to 0.1 eV per atom above the lowest, with another gap and another ranking of the magnetic orders. In our tests, r²SCAN's volumes for metals with moments on plutonium ran from 6% too small to 10% too large. In our tests, r²SCAN put plutonium's dihalides, Pu₂Cl₅ and Pu₂Br₅ 50 to 150 meV per atom below mixtures of the metal and the trihalide. That is doubtful, since a study of the phase diagram of Pu and PuCl₃ found no lower chloride (Los Alamos report LADC-5728).", "The moments on plutonium are the spins alone, without the orbital moment, which opposes the spin and is usually as large or larger. The real moments on plutonium, and their order, may be quite different, and in many such metals they vanish. With five 5f electrons plutonium's real moment is about 1 μB at most, and with six it is zero, so a larger spin here doesn't mean a larger real moment.", "Without a U, r²SCAN+rVV10 can turn an insulating oxide or halide with moments into a metal.", "r²SCAN+rVV10 can give a metal moments that are too large, or that the real one lacks, and can choose the wrong order."], "caution": "Some of these results are doubtful; see the notes after them.", "structure": {"cell": {"a": 8.686, "c": 18.488}, "sites": [["Ca", "3a", 0, 0, 0], ["Pu", "9e", 0.5, 0, 0], ["Br", "6c", 0, 0, 0.2461], ["Br", "18h", 0.1611, 0.8389, 0.0858]], "relaxed_in": "r²SCAN+rVV10", "starting_structure": "a calculated one from the Alexandria database"}, "values": {"magnetic_order": "ferromagnetic", "kind_of_order_is_decided_in_this_method": false, "net_moment_μB_per_formula_unit": 18.0, "magnetisation_T": 0.52, "site_moments_μB": {"Pu": 5.48}, "spin_polarisation_at_fermi_level_percent": 100, "whole_band_gap_of_the_insulating_spin_eV": 5.07, "with_spin_orbit": {"sizes_of_spin_moments_μB": {"Pu": 5.28}, "net_spin_moment_μB_per_formula_unit": 17.59}, "without_it_on_the_same_k_points": {"sizes_of_spin_moments_μB": {"Pu": 5.48}, "net_spin_moment_μB_per_formula_unit": 18.0}, "list_of_orders": [{"order": "parallel spins", "energy_meV_per_magnetic_atom": 0}, {"order": "spins opposed in none of the Pu–Pu pairs at 4.34 Å and all at 6.65 Å", "energy_meV_per_magnetic_atom": 2.9}, {"order": "spins opposed in 1/3 of the Pu–Pu pairs at 4.34 Å and 1/6 at 6.65 Å", "energy_meV_per_magnetic_atom": 24}, {"order": "spins opposed in 1/3 of the Pu–Pu pairs at 4.34 Å and 1/3 at 6.65 Å", "energy_meV_per_magnetic_atom": 24}]}, "ground_state": {"method": "r²SCAN+rVV10", "program": "dft", "energy_above_hull_meV_per_atom": 44}, "notes_on_the_results": {"notes": ["By their coarse meshes of k-points, the list's energies can be several meV off.", "The magnetic order is undecided, since the lowest states are too close to rank with confidence. One of them has opposed spins and no net moment, and the values are for another.", "This is the lowest state found from 11 collinear starts. The list's distances and energies, per Pu, are from rougher runs with fewer k-points, on the structure relaxed from parallel spins. With the two compared states relaxed and with the full k-points, the best other state lies 2.3 meV per Pu higher. The list leaves out further states, from +43 up.", "It is a half-metal, with its gap in the minority spin. DFT can miss strong correlation in the 5f bands of plutonium, so the real states at the Fermi level may be quite different."]}}